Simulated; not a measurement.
{"formula": "CrPt3", "space_group": "Pm-3m", "property": "relaxed structure and ground state", "method": {"name": "HSEsol", "program": "dft", "in_general": "The crystal is relaxed with density functional theory in a plane-wave PAW code, using HSEsol, a hybrid of PBEsol with a quarter of exact exchange at short range, with spin. DFT starts from a learned potential's guess (PET-MAD or PET-OMat) where that lies near the starting structure, and from the starting structure too where the guess goes far. A few collinear magnetic orders are tried wherever a moment survives, and the relaxation keeps the starting symmetry unless such an order lowers it. All this is at 0 K, for perfectly ordered crystals, without zero-point energy, spin–orbit coupling, a Hubbard U or long-range dispersion forces. Here r²SCAN relaxes each crystal first and searches its magnetic orders. HSEsol then relaxes it again on a coarser k-mesh, and its energy is corrected to the usual mesh by the change that r²SCAN shows between the two. In HSE06, where we tested it, that leaves an error of about 2 meV per atom in an insulator, and up to 20 in a metal. Where both functionals give a crystal no moments and a gap of over 0.15 eV, and r²SCAN shows that the coarser mesh displaces its structure, that is corrected in the same way.", "caveats": ["HSEsol keeps HSE06's screening length, which HSE06's authors chose partly by its agreement with 13 solids' measured band gaps."]}, "notes": ["HSEsol began from r²SCAN's result, and ran on a coarser k-mesh. Its energy is corrected to the usual mesh by the change that r²SCAN shows between the two, which in a metal leaves it uncertain by 5 to 20 meV per atom."], "caution": "Some of these results are doubtful; see the notes after them.", "structure": {"cell": {"a": 3.872}, "sites": [["Cr", "1a", 0, 0, 0], ["Pt", "3c", 0, 0.5, 0.5]], "relaxed_in": "HSEsol", "starting_structure": "a measured one from the Crystallography Open Database", "before_relaxation": {"space_group": "Pm-3m", "cell": {"a": 3.873}, "sites": [["Cr", "1a", 0, 0, 0], ["Pt", "3c", 0, 0.5, 0.5]]}}, "values": {"volume_Å3_per_atom": 14.51, "density_g_per_cm3": 18.23, "formation_energy_eV_per_atom": -0.335, "band_gap_eV": 0.0, "magnetic_order": "antiferromagnetic", "net_spin_moment_μB_per_formula_unit": 0.0, "largest_atomic_spin_moment_μB": 3.29}, "measured": ["Measured at an unlisted temperature: a = 3.873 Å (Bronger and Klemm, Zeitschrift für anorganische und allgemeine Chemie 319, 58, 1962; COD 1524103). The relaxed volume is 0.1% smaller."], "notes_on_the_results": {"notes": ["Relaxed CrPt₃: space group Pm-3m, 4 atoms in the primitive cell, 14.51 Å³ per atom, 18.23 g/cm³", "Neighbours: Cr has 12 Pt at 2.74 Å [cuboctahedron]. Pt has 4 Cr at 2.74 Å and 8 Pt at 2.74 Å [cuboctahedron]. The shortest Cr–Cr distance is 3.87 Å.", "Formation energy: −0.335 eV per atom, from antiferromagnetic bcc Cr (space group Im-3m) and fcc Pt (space group Fm-3m, ferromagnetic in the lowest state that our search found in HSEsol, unlike the real metal).", "Magnetism: antiferromagnetic, with no net moment. Spins are opposed in 1/6 of the Cr–Cr pairs at 3.87 Å and in 1/3 at 5.48 Å. The spins form (100) layers 3.9 Å apart, two up and two down. The moments within atomic spheres, whose radii are about 0.4 of each atom's shortest bond and so grow with it, are Cr ±3.29; Pt ±0.14, ±0.10 and 0.00 μB. r²SCAN searched the magnetic orders from five collinear starts, and its best with opposed spins was then relaxed in HSEsol, as were parallel spins. In HSEsol it lies 62 meV per Cr below them, give or take 80 on these k-meshes, which is too little to rank them. In r²SCAN itself, the best order with opposed spins lies 3.1 meV per Cr below parallel spins.", "The d or f electrons can settle in several states. Started with a U on them, they end 10 meV per atom lower than from the usual start, before HSEsol moves any atom, and that state is given. The U itself isn't in the result. In a metal so small a difference may come from the coarse k-mesh, so the other state may be the lower. In a magnetic alloy or element, HSEsol has several states of the d orbitals, and one of lower symmetry may lie below this one. In our tests in HSE06 one did in four of eight such metals, by 0.04 to 0.21 eV per atom. Opposed spins can themselves lower the symmetry and reach such a state, so the difference between the two orders may be off by as much.", "This state strains the crystal by up to 0.5%, which is averaged out in the structure above.", "r²SCAN had relaxed the crystal to 14.82 Å³ per atom.", "Band gap (HSEsol): none, so it is a metal."], "on_the_method": {"caveats": ["The U itself isn't in the result. In a metal so small a difference may come from the coarse k-mesh, so the other state may be the lower. In a magnetic alloy or element, HSEsol has several states of the d orbitals, and one of lower symmetry may lie below this one. In our tests in HSE06 one did in four of eight such metals, by 0.04 to 0.21 eV per atom. Opposed spins can themselves lower the symmetry and reach such a state, so the difference between the two orders may be off by as much."]}}, "run_times": {"this_calculation": ["r²SCAN single point, 12 runs (spin-polarised): from 5 s (4 atoms, 128 k-points) to 39 s (8 atoms, 432 k-points, light settings) on 4 vCPUs (Intel Xeon), summing to 3.8 min.", "r²SCAN single point, 4 runs (16 atoms, spin-polarised): from 14 s (256 k-points, light settings) to 27 s (864 k-points) on 16 vCPUs, summing to 79 s.", "r²SCAN relaxation, 2 runs (spin-polarised, 4 steps): 9 s (4 atoms, 686 k-points) and 9 s (8 atoms, 7×7×7 k-mesh) on 4 vCPUs (Intel Xeon).", "r²SCAN relaxation, 2 runs (spin-polarised): 6 s (4 atoms, 3,456 k-points, 4 steps) and 44 s (16 atoms, 196 k-points, 5 steps) on 16 vCPUs (AMD EPYC).", "r²SCAN relaxation (8 atoms, 7×7×7 k-mesh, spin-polarised, 5 steps): 36 s on 16 vCPUs (AMD EPYC).", "r²SCAN single point, 2 runs (8 atoms, 9×9×9 k-mesh, spin-polarised): 15 to 27 s each on 16 vCPUs.", "HSEsol single point, 2 runs (16 atoms, 128 k-points, spin-polarised): 8.4 to 22 min each on 32 vCPUs (AMD EPYC).", "HSEsol single point, 2 runs (4 atoms, 8×8×8 k-mesh, spin-polarised): 1.8 to 2.1 min each on 16 vCPUs.", "HSEsol relaxation (16 atoms, 128 k-points, spin-polarised, 5 steps): 95 min on 32 vCPUs (Intel Xeon).", "HSEsol relaxation (4 atoms, 8×8×8 k-mesh, spin-polarised, 5 steps): 4.7 min on 16 vCPUs (AMD EPYC).", "Together these used 70 vCPU-hours."]}}